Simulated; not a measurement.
{"formula": "C28H32O4S2", "space_group": "P-1", "property": "Bader charges", "method": {"name": "r²SCAN+rVV10, with Bader's analysis of the density", "program": "our DFT code", "known_error": "In our tests on over 100 crystals, our DFT code's and VASP's mean charges of an element differed by 0.01 e in the median, and by about 0.3 e at most, in perchlorates, where our DFT code's match a calculation with all the electrons."}, "notes": ["Sites are numbered by element in the order of the structure's list, and are given only where an element's atoms differ by 0.05 e or more.", "A Bader charge is not an oxidation state: in a salt it's usually smaller, and in an alloy it also counts how the atoms share the space.", "Our own script averages the atoms' charges, and gives any maximum of the density on a bond between two like atoms of a non-metal or metalloid to those atoms."], "caution": "The crystal's structure or ground state is in some doubt; see the notes after the results.", "values": {"mean_charges_e": {"C": 0.13, "H": 0.02, "O": -1.19, "S": 0.28}, "charges_of_unlike_sites_e": {"C1": 0.03, "C2": 0.03, "C3": -0.2, "C4": 0.49, "C5": 0.04, "C6": 0.05, "C7": 0.03, "C8": 0.02, "C9": 0.06, "C10": -0.02, "C11": -0.28, "C12": 0.0, "C13": 1.55, "C14": 0.01, "H1": 0.01, "H2": -0.02, "H3": 0.0, "H4": -0.02, "H5": 0.0, "H6": 0.04, "H7": -0.01, "H8": -0.01, "H9": 0.11, "H10": 0.0, "H11": -0.02, "H12": 0.0, "H13": 0.0, "H14": 0.16, "H15": 0.07, "H16": 0.0, "O1": -1.16, "O2": -1.22}, "mean_basin_volumes_Å3": {"C": 9.1, "H": 6.9, "O": 16.0, "S": 24.1}}, "structure": {"cell": {"a": 5.986, "b": 6.898, "c": 14.555, "alpha": 92.18, "beta": 94.54, "gamma": 96.57}, "sites": [["C", "2i", 0.0027, 0.0535, 0.1634], ["C", "2i", -0.0007, 0.7295, 0.8138], ["C", "2i", 0.0548, 0.3932, 0.6429], ["C", "2i", 0.1441, 0.5547, 0.4071], ["C", "2i", 0.1733, 0.7784, 0.0887], ["C", "2i", 0.1841, 0.703, 0.7487], ["C", "2i", 0.1883, 0.9992, 0.1053], ["C", "2i", 0.1995, 0.5001, 0.7112], ["C", "2i", 0.2834, 0.6681, 0.4717], ["C", "2i", 0.3595, 0.7125, 0.0341], ["C", "2i", 0.3789, 0.2186, 0.6945], ["C", "2i", 0.3819, 0.3964, 0.7398], ["C", "2i", 0.3774, 0.2898, 0.4179], ["C", "2i", 0.4738, 0.5925, 0.5126], ["H", "2i", 0.0191, 0.9797, 0.2285], ["H", "2i", 0.0081, 0.7249, 0.0529], ["H", "2i", 0.0283, 0.6497, 0.8765], ["H", "2i", 0.1621, 0.0069, 0.8709], ["H", "2i", 0.165, 0.3317, 0.2196], ["H", "2i", 0.1608, 0.7978, 0.6911], ["H", "2i", 0.1799, 0.0699, 0.0391], ["H", "2i", 0.1753, 0.7105, 0.1557], ["H", "2i", 0.2532, 0.8159, 0.4896], ["H", "2i", 0.3479, 0.757, 0.785], ["H", "2i", 0.3535, 0.0535, 0.1408], ["H", "2i", 0.338, 0.5541, 0.0216], ["H", "2i", 0.3611, 0.779, 0.9671], ["H", "2i", 0.4979, 0.1126, 0.7015], ["H", "2i", 0.5126, 0.4544, 0.7926], ["H", "2i", 0.4744, 0.2462, 0.9291], ["O", "2i", 0.189, 0.3703, 0.3842], ["O", "2i", 0.4019, 0.1283, 0.3875], ["S", "2i", 0.151, 0.1716, 0.6158]], "relaxed_in": "r²SCAN+rVV10", "starting_structure": "a measured one from the Crystallography Open Database"}, "ground_state": {"method": "r²SCAN+rVV10", "program": "our DFT code", "energy_above_hull_meV_per_atom": 144, "magnetic_order": "none"}, "notes_on_the_results": {"notes": ["The remaining notes are on the crystal's structure and ground state.", "Its volume ends 7% smaller than in the measured structure from which it began. The calculation leaves out thermal and zero-point expansion.", "In our tests on crystals of molecules, so narrow a gap in r²SCAN+rVV10 was typically 25 to 40% narrower than HSE06's, which may itself be too narrow."]}, "run_times": {"this_property": ["Our DFT code, r²SCAN+rVV10 single point with Bader charges (66 atoms, 72 k-points): 41 s on 16 vCPUs (Intel Xeon)."]}}